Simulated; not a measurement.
{"formula": "Bi3IrO7", "space_group": "P-1", "property": "vacancy", "of": {"defect": "Bi vacancy", "site": ["Bi", "2i", 0.2409, 0.5589, 0.3595], "charge": 0}, "method": {"name": "r²SCAN supercell, relaxed in a fixed cell", "program": "dft", "known_error": "In 25 pure metals the vacancy's energy was 0.3 eV from the measured one on average and up to 1.1 eV off; no alloy or metallic compound was checked, and of magnetic compounds only two oxides, whose O vacancies were 0.3 and 0.9 eV too high."}, "notes": ["It is in an antiferromagnetic supercell of 88 atoms that repeats every 8.8 Å.", "In the compound the chemical potential of Bi is at most its element's, and wherever it is lower, the vacancy costs less by as much.", "An element's sites are numbered in the order in which the structure lists them.", "The values leave out spin–orbit coupling.", "The remaining notes are on the crystal's structure and ground state.", "The ground state's band edges weren't searched for again with spin–orbit coupling, so its gap with that may be too wide. The ground state's two gaps alone don't show whether spin–orbit coupling has inverted the bands.", "Without a U, r²SCAN can turn an insulating oxide or halide with moments into a metal.", "The magnetic orders were compared without spin–orbit coupling, which is strong on Ir, and can change which is lowest.", "r²SCAN can give a metal moments that are too large, or that the real one lacks, and can choose the wrong order."], "structure": {"cell": {"a": 6.477, "b": 7.038, "c": 7.475, "alpha": 74.51, "beta": 89.76, "gamma": 76.76}, "sites": [["Bi", "2i", 0.2409, 0.5589, 0.3595], ["Bi", "2i", 0.2655, 0.5009, 0.873], ["Bi", "2i", 0.4729, 0.0064, 0.2543], ["Ir", "1a", 0, 0, 0], ["Ir", "1b", 0, 0, 0.5], ["O", "2i", 0.0941, 0.923, 0.2691], ["O", "2i", 0.116, 0.7062, 0.6064], ["O", "2i", 0.1256, 0.7059, 0.0434], ["O", "2i", 0.2748, 0.0586, 0.9531], ["O", "2i", 0.2777, 0.0552, 0.5161], ["O", "2i", 0.4691, 0.3621, 0.175], ["O", "2i", 0.4762, 0.3376, 0.652]], "relaxed_in": "r²SCAN", "starting_structure": "a guess, made by putting other elements into another crystal's structure, and relaxing or resizing it with learned potentials"}, "values": {"formation_energy_with_its_atom_put_in_its_element_eV": 3.81, "the_same_with_no_atom_moved_eV": 6.15, "element_as": "rhombohedral Bi (space group R-3m)", "change_of_net_moment_muB": 0.3}, "ground_state": {"method": "r²SCAN", "program": "dft", "energy_above_hull_meV_per_atom": 0, "magnetic_order": "antiferromagnetic"}, "notes_on_the_results": {"notes": ["Of the sites that DFT relaxed, the cheapest is Bi1.", "Relaxing moves the nearest atoms: 5 O by 0.27 Å outwards. The only distance that shortens by 0.4 Å or more, to under 3.6 Å, is Bi–O, from 2.58 to 2.16 Å.", "A learned potential (PET-OMat) gave DFT its first guesses, and found no other low minimum by pushing the atoms around this vacancy. From the undistorted crystal, DFT reached the same energy. Also relaxed: Bi2, 0.02 eV higher (its largest move is O's 0.42 Å); Bi3, 0.91 eV higher (its largest move is O's 0.24 Å). Part of that comparison is only on the relaxation's coarser k-points."]}, "run_times": {"this_property": ["The learned potential PET-OMat, relaxations of a supercell with a vacancy (87 atoms, 3 defect positions): 3.5 min on 16 vCPUs (AMD EPYC).", "r²SCAN relaxation in a fixed cell, 6 runs (18 k-points, spin-polarised): from 3.8 min (88 atoms, 6 steps) to 6.0 min (87 atoms, 8 steps) on 16 vCPUs (AMD EPYC), summing to 30 min.", "r²SCAN single point, 5 runs (spin-polarised): from 24 s (44 atoms, 36 k-points) to 4.5 min (87 atoms, 18 k-points) on 16 vCPUs (AMD EPYC), summing to 12 min.", "r²SCAN single point, 2 runs (87 atoms, 128 k-points, spin-polarised): 8.2 to 11 min each on 32 vCPUs (AMD EPYC).", "Together these used 22 vCPU-hours.", "Its runs, timed or not, include those on the perfect crystal, but not any shared ones behind its element's energy."]}}